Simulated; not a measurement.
{"formula": "Cs2U3HfO12", "space_group": "R-3m", "property": "band gap", "method": {"name": "HSE06, without phonons or spin–orbit coupling, but for the values that name the coupling", "program": "dft", "known_error": "In our three tests on gaps that end in an empty f level, HSE06 without spin–orbit coupling lay 0 to 1.1 eV above the measured optical gap."}, "notes": ["The change that spin–orbit coupling makes to the gap is from HSE06 made self-consistent with it.", "Coordinates of k are in the reciprocal axes of the conventional cell."], "structure": {"cell": {"a": 7.924, "c": 18.533}, "sites": [["Cs", "6c", 0, 0, 0.3735], ["U", "9d", 0.5, 0, 0.5], ["Hf", "3a", 0, 0, 0], ["O", "18h", 0.1247, 0.8753, 0.9367], ["O", "18h", 0.1272, 0.8728, 0.1905]], "relaxed_in": "r²SCAN", "starting_structure": "a calculated one from the Alexandria database"}, "values": {"band_gap_eV": 3.72, "gap_type": "direct", "valence_top_at": "Γ", "conduction_bottom_at": "Γ", "least_direct_gap_eV": 3.72, "band_gap_with_spin_orbit_eV": 3.17, "gap_type_with_spin_orbit": "indirect", "least_direct_gap_with_spin_orbit_eV": 3.22}, "ground_state": {"method": "r²SCAN", "program": "dft", "energy_above_hull_meV_per_atom": 0, "band_gap_eV": 2.08, "band_gap_with_spin_orbit_eV": 1.63, "magnetic_order": "none"}, "notes_on_the_results": {"notes": ["The conduction bands are as low at the zone-boundary point k = (0, 0, 1.5), to within 0.01 eV."]}, "run_times": {"this_property": ["HSE06 single point with band energies, 2 runs (18 atoms): 40 s (16 k-points, bands at 1 k-point) and 2.0 min (3×3×3 k-mesh, bands at 6 k-points) on 16 vCPUs (AMD EPYC).", "HSE06+SOC single point with band energies (18 atoms, 16 k-points, bands at 1 k-point): 3.2 min on 32 vCPUs (Intel Xeon).", "Together these used 2.4 vCPU-hours."]}}